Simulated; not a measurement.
{"formula": "Sb2TeS2", "space_group": "R3m", "property": "effective masses", "method": {"name": "r²SCAN+rVV10 without spin–orbit coupling or phonons, as the bare bands' conductivity masses, averaged over each edge's carriers at 300 K", "program": "The DFT code and BoltzTraP2 26.3.1", "known_error": "In our tests against HSE06 with spin–orbit coupling, r²SCAN's mean masses were 8% off for the electrons of 12 semiconductors and 13% off for the holes of nine, which were mostly too light."}, "notes": ["A carrier's mass is the harmonic mean over directions.", "The distance to the next band is the least at one k-point, among the states within 0.1 eV of the edge.", "Spin–orbit coupling on its heavy atoms can change the masses markedly.", "Coordinates of k are in the reciprocal axes of the conventional cell.", "The remaining notes are on the crystal's structure and ground state.", "Without spin–orbit coupling, a narrow gap in r²SCAN+rVV10 of a compound of Sb, Te, Hg or Tl can be too wide as well as too narrow.", "With spin–orbit coupling a gap in r²SCAN+rVV10 is usually too narrow, so it needn't be nearer the real one than the gap without."], "caution": "Some of these results are doubtful; see the notes after them.", "structure": {"cell": {"a": 4.026, "c": 28.718}, "sites": [["Sb", "3a", 0, 0, 0], ["Sb", "3a", 0, 0, 0.2121], ["Te", "3a", 0, 0, 0.3958], ["S", "3a", 0, 0, 0.6048], ["S", "3a", 0, 0, 0.8312]], "relaxed_in": "r²SCAN+rVV10", "starting_structure": "a calculated one from the Alexandria database"}, "values": {"electron_mass_mₑ": 0.5, "electron_masses_by_direction_mₑ": {"in the ab plane": 0.4, "along c": 0.99}, "electron_density_of_states_mass_mₑ": 1.8, "effective_density_of_conduction_states_at_300_K_per_cm3": 6.2e+19, "conduction_bottom_at": "near k = (0.01, 0.06, 0.17)", "distance_to_the_next_conduction_band_eV": 0.42, "hole_mass_mₑ": 0.38, "hole_masses_by_direction_mₑ": {"in the ab plane": 0.4, "along c": 0.34}, "hole_density_of_states_mass_mₑ": 1.3, "effective_density_of_valence_states_at_300_K_per_cm3": 3.8e+19, "valence_top_at": "near k = (0.28, 0, 0.94)", "distance_to_the_next_valence_band_eV": 0.64}, "ground_state": {"method": "r²SCAN+rVV10", "program": "dft", "energy_above_hull_meV_per_atom": 43, "magnetic_order": "none"}, "notes_on_the_results": {"notes": ["HSE06 puts the conduction bottom at Γ, so the electrons' masses may differ from these.", "HSE06 puts the valence top at Γ, so the holes' masses may differ from these."]}, "run_times": {"this_property": ["r²SCAN+rVV10 single point with band energies, 2 runs (5 atoms, 200 k-points): 11 s (bands at 49 k-points) and 12 s (bands at 2 k-points) on 4 vCPUs (AMD EPYC).", "r²SCAN+rVV10 single point with band energies, 5 runs (5 atoms, 200 k-points): from 8 s (bands at 265 k-points) to 13 s (bands at 320 k-points) on 16 vCPUs, summing to 51 s.", "BoltzTraP2, band interpolation and Boltzmann transport (5 atoms, 4 bands, 777 irreducible k-points): 40 s on 4 vCPUs (AMD EPYC).", "Together these used 18 vCPU-minutes."]}}